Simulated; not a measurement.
{"formula": "Sc2RhGe2", "space_group": "P4/mbm", "property": "relaxed structure and formation energy", "method": {"name": "r²SCAN", "program": "dft", "known_error": "On alloys and other crystals with few anions or none in our tests, it missed measured formation enthalpies by 0.05 eV per atom and volumes by 1.5% on average. Its competing phases and elements may have used any of our builds. Put on one zero, their energies agreed within 0.13 meV per atom in nine of ten, but about one magnetic run in fifty ended in another state."}, "notes": ["A learned potential took the relaxation's first steps, and DFT finished it. No distortion of lower symmetry was looked for, except any that an order of spins or orbitals brings, so the crystal may be unstable against one.", "The hull is built from a list of measured and predicted phases of these elements, in the same method. Most of those were relaxed by a learned potential and then loosely by DFT, which in a few left the potential's cell as it was.", "In our tests the cohesive energies of 22 transition metals missed by 0.4 eV per atom on average, and a compound carries its elements' errors in proportion.", "The states at the Fermi level are averaged over about 0.1 eV.", "The formation energy is relative to hcp Sc (ferromagnetic in r²SCAN, unlike the real metal; the moments lower that metal by about 40 meV per Sc atom), fcc Rh and diamond Ge.", "Our list of phases has no other structure of this formula, so none was compared."], "structure": {"cell": {"a": 6.484, "c": 4.135}, "sites": [["Sc", "4g", 0.1712, 0.6712, 0], ["Rh", "2b", 0, 0, 0.5], ["Ge", "4h", 0.3623, 0.8623, 0.5]], "relaxed_in": "r²SCAN", "before_relaxation": {"source": "a calculated one from the Open Quantum Materials Database", "space_group": "P4/mbm", "cell": {"a": 6.524, "c": 4.145}, "sites": [["Sc", "4g", 0.1706, 0.6706, 0], ["Rh", "2b", 0, 0, 0.5], ["Ge", "4h", 0.362, 0.862, 0.5]]}}, "values": {"formation_energy_eV_per_atom": -0.98, "energy_above_hull_meV_per_atom": 11, "cohesive_energy_eV_per_atom": 5.23, "band_gap_eV": 0.0, "states_at_fermi_level_per_eV_per_atom": 0.52, "unenhanced_sommerfeld_coefficient_mJ_per_K2_per_mol_of_atoms": 1.22, "density_g_per_cm3": 6.46, "volume_Å3_per_atom": 17.39, "magnetic_order": "none", "dimensions_of_bonding": 3, "is_polar": false, "nearest_neighbours_Å": {"Rh–Ge": 2.51, "Sc–Ge": 2.71}, "neighbours": {"Sc": "6 Ge (2 at 2.71 and 4 at 2.89 Å), 5 Sc (1 at 3.14 and 4 at 3.40 Å) and 4 Rh at 3.17 Å", "Rh": "4 Ge at 2.51 Å and 8 Sc at 3.17 Å [cuboctahedron]", "Ge": "2 Rh at 2.51 Å, 1 Ge at 2.52 Å and 6 Sc (2 at 2.71 and 4 at 2.89 Å)"}, "lowest_mixture_of_other_formulas": [{"formula": "ScRhGe", "space_group": "P-62m", "share_of_atoms": 0.6, "formation_energy_eV_per_atom": -1.055, "structure_is_from": "the Materials Project"}, {"formula": "ScGe", "space_group": "Cmcm", "share_of_atoms": 0.4, "formation_energy_eV_per_atom": -0.895, "structure_is_from": "the Materials Project"}], "energy_above_that_mixture_meV_per_atom": 11}, "notes_on_the_results": {"notes": ["The relaxed crystal is itself among the listed phases, one from OQMD.", "No lower state came from starting with parallel or opposed spins."]}, "run_times": {"relaxation_and_ground_state": ["The learned potential PET-MAD, first guess at the structure, which DFT may not use (10 atoms): 16 s on 4 vCPUs (AMD EPYC).", "r²SCAN single point, 11 runs: from 8 s (10 atoms, 180 k-points, light settings) to 33 s (20 atoms, 96 k-points, spin-polarised, light settings) on 4 vCPUs (AMD EPYC), summing to 3.3 min.", "r²SCAN single point (20 atoms, 96 k-points, spin-polarised, light settings): 11 s on 16 vCPUs (AMD EPYC).", "r²SCAN relaxation (10 atoms, 216 k-points, 4 steps): 16 s on 4 vCPUs (AMD EPYC).", "r²SCAN single point with band energies (10 atoms, 250 k-points, bands at 138 k-points): 10 s on 16 vCPUs (AMD EPYC).", "Together these used 21 vCPU-minutes."]}}